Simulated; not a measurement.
{"formula": "SrZr3O4F6", "space_group": "Fm-3m", "property": "spin–orbit splittings at the band edges", "method": {"name": "r²SCAN with spin–orbit coupling", "program": "dft", "known_error": "In our tests on 11 semiconductors with no atom heavier than tellurium, r²SCAN's split-off energies were typically 5% under the measured ones (in Carrier and Wei, arXiv:cond-mat/0403409), while its gaps are usually too narrow, and its spin splittings have had only one test against measurement (Sakano et al., arXiv:1205.3005)."}, "notes": ["The bands, and so the gap, were made self-consistent with spin–orbit coupling, with no atom moved.", "The crystal has an inversion, which with time reversal keeps every level twofold, so no band's spins are split.", "The remaining notes are on the crystal's structure and ground state.", "The gap in r²SCAN is typically 20 to 30% too narrow, by our tests."], "values": {"r²SCAN_gap_without_the_coupling_eV": 5.23, "r²SCAN_gap_with_the_coupling_eV": 5.23, "valence_top_at": "X", "conduction_bottom_at": "X", "valence_spin_splitting_meV": 0, "valence_spin_splitting_coefficient_α_eV_Å": 0, "conduction_spin_splitting_meV": 0, "conduction_spin_splitting_coefficient_α_eV_Å": 0}, "structure": {"cell": {"a": 10.927}, "sites": [["Sr", "8c", 0.25, 0.25, 0.25], ["Zr", "24e", 0.278, 0, 0], ["O", "32f", 0.3839, 0.3839, 0.3839], ["F", "48h", 0, 0.1646, 0.1646]], "relaxed_in": "r²SCAN", "starting_structure": "a guess, made by putting other elements into another crystal's structure, and relaxing or resizing it with learned potentials"}, "ground_state": {"method": "r²SCAN", "program": "dft", "energy_above_hull_meV_per_atom": 0, "magnetic_order": "none"}, "notes_on_the_results": {"notes": ["Without the coupling, neither edge is a threefold level that lies clear of the other bands, so no split-off energy is given."]}, "run_times": {"this_property": ["r²SCAN+SOC single point with band energies (28 atoms, 3×3×3 k-mesh, with a search for the band edges over many further k-points): 10 s on 16 vCPUs (AMD EPYC)."]}}